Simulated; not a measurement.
{"film": "Ni2Si", "face": "δ-Ni₂Si(100)", "precursor": "Ni(iPr-dad)2", "co_reactants": ["SiH3N(CH3)2"], "abbreviations": {"iPr-dad": "1,4-diisopropyl-1,4-diazabutadiene, C8H16N2"}, "about": "A calculated cycle of thermal atomic layer deposition (ALD), in growth on one face of the film itself, so it says nothing of nucleation on another material. Its values are calculated, and use a measurement only where they say so. The precursor and the process may never have been tried, and volatility wasn't calculated. * marks an adsorbed species, (g) a gas and (s) a solid. Formulas show which atoms are joined, and no multiple bonds.", "caveat": "In rev-vdW-DF2's tests of this slab with Cl, CO and an adatom, a finer k-mesh than the energies' moved an energy of adsorption by up to 0.007 eV (0.5%), a wider cell (where the site was the same) by 0.009 eV (0.7%), and more held layers by 0.07 eV (5.0%), where the percentages are of those energies' mean size. The film is taken to be this form of the crystal, though it may grow in another, or be amorphous.", "series": ["Thermal ALD on δ-Ni₂Si(100) with SiH3N(CH3)2, in which the metal's precursor changes", "Thermal ALD on δ-Ni₂Si(100) from Ni(iPr-dad)2, in which the co-reactant changes", "Thermal ALD from Ni(iPr-dad)2 and SiH3N(CH3)2, in which the film or its face changes"], "conditions": "Ni(iPr-dad)2 at 10 Pa for 2 s, then SiH3N(CH3)2 at 100 Pa for 10 s, each followed by 5 s in vacuum.", "method": {"slab": "The slab was cut from the crystal at rev-vdW-DF2's lattice (a = 5.016, b = 3.715, c = 7.040 Å), and is 6.9 Å thick, with its lowest 44% of atoms held and Ni outermost. In rev-vdW-DF2 it had the lowest surface energy, by only 1 to 3%, of 57 endings of 9 low-index faces that aren't polar, each in its smallest cell, at chemical potentials midway between those of the film's equilibria with its two neighbouring solids.", "dft": "Plane-wave PAW DFT in our DFT code. Each adsorbed fragment and each step was calculated alone on a slab about 11 to 14 Å wide. Learned potentials proposed poses and paths, and rev-vdW-DF2 gave the structures and the adsorbates' harmonic vibrations. r²SCAN+rVV10, optB88-vdW and RPBE are single points on those. optB88-vdW is close kin to rev-vdW-DF2, so their agreement shows little. RPBE has no dispersion, and can leave a molecule unbound on those structures, which acts as a false barrier to its landing, so its kinetics means little for bulky precursors.", "network": "The steps were listed by rule: the loss of each ligand, the scissions of small fragments, chosen transfers of H and of ligands, and the ways to volatile products. A step outside that list may be faster. A metal complex or silane that any of our cycles doses is taken only in the pose in which it lands, even where a step makes it on the face. Some have a form that is lower by 0.2 to about 2 eV, so such a step can be far too slow. A larger ligand breaks down only by the one or two routes that a rough search with the learned potential PET-MAD found easiest, and takes H in one order. That choice matters: for one Ru precursor, adding other cycles' carbon fragments cut the growth 7 to 600 times, and the precursor's own deposition thousands of times.", "rates": "Harmonic transition-state theory, on the adsorbates' own modes less a saddle's lowest, with those under 50 cm⁻¹ raised to that, and ideal gases with their full entropy. There's no tunnelling, and equivalent paths count once. Diffusion and a molecule's landing in its adsorbed state are assumed to have no barrier. An atom joins or leaves a solid, with no barrier, as a bare adatom. On a flat face a lone one usually lies well above the solid, so the last ligand may leave more easily at a real step or island. A metal atom can also do so with one of the face's O, as at a kink, and in a further run with one halogen. Either can give etching, which may or may not be real. Where DFT's layers of a compound film's own elements, or of Al or Zn, gather into islands, atoms also pass straight between those and the solids, which can speed etching as well as growth, though a step's values are a lone adatom's. Other atoms first have to leave theirs.", "simulation": "Our own mean-field rate equations, with 15 sites a nm² and nothing fitted to measurements, ran from the clean face for up to 100 cycles. Residues can go on building up for thousands, so even a growth that isn't marked as still changing may later fall, or stop. By-products never return, one with a metal, Si or B but no C or H leaves no faster than its vapour pressure in that functional allows (where it isn't also a reactant, and the calculated solids and 100 Pa of O2 can make it up; RPBE's is often many powers of ten above the others', and can give false etching), and the face keeps its structure. In a cycle, residues stay on top and block the face, and a solid that their chemical potentials favour is only noted. The precursor was also run by itself, on the steps that all its cycles on this face share, and once more with its metal's carbides, nitrides, oxides and phosphides free to grow and one atomic layer of the film within reach. Any carbon of its own can also become graphite, with no barrier, in a third such run, and in no other. In those three its own O, and its N except on a nitride, are crowded as its other fragments are. No other solid has a surface of its own, so the model can miss the growth of an oxide that ends a real window. The cycles ended sooner only where they repeated exactly, or were very slow to integrate. Any others are marked as still changing if their deposit varied by over 5% plus 0.005 atoms a nm² in the last 30, unless they swing. A swing's mean can depend on the time steps. The metal and each calculated compound of the film's two elements can grow, with no barrier to nucleation or to mixing, though a bare metal atom reaches a compound only through its pure solid, and one atomic layer of the earlier film can react in each cycle, or in the whole of a reactant's run by itself. Many windows rest on that depth. Si or B that nothing takes up stays adsorbed, so its dose limits itself by assumption. Bare foreign adatoms that are under 1e-20 a site name no solid, unless the face also holds islands of them, or bare carbon chains.", "crowding": "A fragment's binding weakens as in DFT's layers of it, or of one with the same two or more atoms other than H, and steeply beyond the densest, which a small cell can make too sharp for a large ligand. Any other, and NH3, is raised by the layer's spreading pressure times its van der Waals footprint, and if it's volatile by at most its binding. Any attraction in DFT's layers is left out, unless single atoms gather into islands. A gas with a calculated vapour pressure counts as volatile above 1e-4 Pa, a sharp switch that can itself start or stop the growth. Only this cycle's own layers lend their curves, so another cycle on this face may crowd the same fragment differently. A molecule that may lie on top of the layer takes almost no room, so one that evaporates slowly can pile up past a layer. A metal complex's saddle is raised as its reactants are, and any other by the mean of its two sides. There are no hydrogen bonds between unlike species, so NH3 and H2O are hindered too much. In 5678 of our rev-vdW-DF2 calculations of a fragment or a saddle in a layer of another, made after this rule was chosen, the mean rise was 0.52 eV, and 0.80 eV by this rule, whose mean error was 0.50 eV (77% of the rises' mean size). 40% of those layers were of O, CO, Cl or F, and 75% on pure metals. A full layer can jam, since a step's products need their whole size in it, which can give a false lack of growth. Growth can be very sensitive to those sizes: making one residue 7% smaller cut one cycle's a hundredfold, and giving fragments that differ only in H their own sizes, in place of one, moved some onsets by over 200 K, in several functionals alike. The model also assumes that H crowds only H, that bare metal atoms crowd only each other, that a co-reactant's own O, N, halogen, Si, B, Al or Zn species crowd only each other (but for O beside a halide or oxide precursor), and that all the rest crowd each other. In DFT's layers those groups do crowd each other. The assumption stands in for a real layer's defects and for reactions on top of it, so the groups' amounts can add up to more than a real face holds. One further run has a single group. Where a layer was calculated in two cells, and its lone fragment binds more strongly in the wider one than in the narrower, that gain is left out, as is any smaller repulsion."}, "checks_against_measurements": ["This model missed our pass mark against published processes (70% of each outcome right, and temperatures within 50 K, better than guessing their median and 75% in order). So did an earlier version, whose cases guided its changes. It ran at its own doses, on flat faces, and is fitted to no case, but wasn't built blind to any. Growth counted, self-limited or not, at any temperature that the paper tried, unless one foreign solid stayed favoured. The figures are rev-vdW-DF2's. Its new cases are too few for a pass. Of 6 processes that grew the metal, it grew it in 3, but all of those are just old cases with one more dose. In 6 that grew an oxide or a nitride, it grew no metal, but nothing else either. For 7 precursors, its temperatures of decomposition were a mean 219 K from the published ones (42% of the absolute temperature; +162 K with its sign), or 120 K (23%; +40 K) if their carbon can become graphite, against 85 K for guessing their median. Many of the published ones are only upper bounds, and one is disputed. On the old cases, which are no test of the changes, it grew the metal in 19 of the 24 that did (RPBE in 4, and rev-vdW-DF2 in 2 if every adsorbate crowds every other), and wrongly in 3 of the 11 that didn't. It was off by 78 K (16%; +58 K) in 18 lowest reported temperatures of growth, against 47 K for guessing, and by 267 K (50%; +255 K) in 8 of decomposition, or 126 K (24%; +37 K) with graphite, against 86 K. Temperatures outside 50 to 650 °C count as those ends, and without graphite 9 of the 15 precursors didn't decompose below 650 °C. Most of the processes that grew the metal burn the ligands of Ru, Rh or Ir, and none confirms the model's growth from a chloride, or of a silicide or an aluminide.", "Against the tabulated enthalpies of 26 whole reactions of 12 precursors (halides, carbonyls and RuO₄), for each molecule of precursor, the mean absolute error was 1.57 eV (47% of the mean size) in rev-vdW-DF2, 1.59 (47%) in r²SCAN+rVV10, 1.94 (57%) in optB88-vdW and 1.76 (52%) in RPBE. Every one was too far uphill in every method, so the methods' spread doesn't show this error. VASP repeated three of them in all but RPBE, and was a further 0.05 to 0.36 eV uphill (2% to 13% of the error). In rev-vdW-DF2, 93 differences between them of over 0.3 eV (5.1 on average) were 15% off, and 95% had the right sign. So rev-vdW-DF2 missed our pass mark (0.5 eV and 15%). For 3 that burn two precursors' ligands, the mean absolute error was 5.53 eV (8.9% of the mean size) in rev-vdW-DF2, 4.46 (7.1%) in r²SCAN+rVV10, 5.67 (9.1%) in optB88-vdW and 4.88 (7.8%) in RPBE. So rev-vdW-DF2 missed our pass mark (the same).", "Against 15 barriers of small molecules on Ru, Rh, Ir and NiAl, derived from measurements (three are those of functionals that match molecular beams, one of them RPBE), the mean absolute error was 0.41 eV (46% of the mean size) in rev-vdW-DF2, 0.50 (55%) in r²SCAN+rVV10, 0.35 (39%) in optB88-vdW and 0.16 (18%) in RPBE. On average rev-vdW-DF2 put the 7 from the gas 0.56 eV (77%) too low, the 5 splittings on the surface 0.29 eV (31%) too low and the 3 recombinations 0.28 eV (22%) too high. In rev-vdW-DF2, 29 differences between them of over 0.2 eV (0.87 on average) were 58% off, and 86% had the right sign. So rev-vdW-DF2 missed our pass mark (0.2 eV and 25%, with differences under 50% off and 85% right in sign). RPBE met it. Trends between faces are barely tested. No measured case had a halogen, a precursor or a large ligand, or was on Mo or a silicide.", "Against 9 binding energies of H, O and small molecules on Ru, Rh and Ir, derived from measurements, the mean absolute error was 0.33 eV (29% of the mean size) in rev-vdW-DF2, 0.49 (43%) in r²SCAN+rVV10, 0.33 (29%) in optB88-vdW and 0.29 (25%) in RPBE. In rev-vdW-DF2, all of them were too strong. RPBE's error is mostly that of NH₃ and two alkanes, which it binds too weakly or not at all. In rev-vdW-DF2, 7 differences between them of over 0.2 eV (0.61 on average) were 25% off, and 100% had the right sign. So rev-vdW-DF2 missed our pass mark (0.2 eV and 25%, with differences under 50% off and 85% right in sign). Trends between faces are barely tested. No measured case had a halogen, a precursor or a large ligand, or was on Mo or a compound."], "this_network": {"fragments": 81, "steps": {"with a saddle": 113, "left out for want of a value": 1}, "layers": 16, "left_out": ["Ni(CH3CH(CH2)NCHCHNCH(CH3)CH3)* → Ni* + CH3CH(CH2)NCHCHNCH(CH3)CH3*"]}, "how_steps_are_given": "Each functional's list is the reaction energy and the barrier (electronic, in eV), and log10 of the rate constant per second at 200, 300 and 400 °C. All are for the bare face, and count from reactants that lie apart, so crowding changes them. A rate is the constant times each reactant's coverage, and a landing's is for one site at its dose's pressure. The bonds and the prefactor are rev-vdW-DF2's, and the prefactor goes with the electronic barrier at 300 °C. The lists of fastest steps rank only scissions, chosen transfers and desorption, and not additions or most other reverse steps, which may be faster.", "cycle": {"simulation": "rev-vdW-DF2's at 275 °C", "outcome": "self-limited growth, off the film's composition, with solid C favoured", "its last cycle's balance for each Ni atom, to two figures, without traces but with side reactions, which an endless supply of gas can make huge": "Ni(iPr-dad)2(g) + 2 SiH3N(CH3)2(g) → NiSi2(s) + 0.6 iPr-dad(g) + 1.3 CH3CHCH2(g) + 1.8 CH2CCH2(g) + 0.065 CH3NCH2(g) + 0.39 C2H4(g) + 0.15 C2H2(g) + 4.7 HCN(g) + 9.3 H2(g)", "route": "One closed route along that cycle's net flows, for one unit of NiSi2. Others run beside it, so its net reaction needn't be the balance.", "net": {"reaction": "Ni(iPr-dad)2(g) + 2 SiH3N(CH3)2(g) → NiSi2(s) + iPr-dad(g) + CH3CHCH2(g) + 5/3 CH2CCH2(g) + 4 HCN(g) + 26/3 H2(g)", "electronic energy, and free energy at 200, 300 and 400 °C with each gas at 1 bar, in eV": {"rev-vdW-DF2": [11.38, 0.35, -1.54, -3.46], "r²SCAN+rVV10": [12.56, 1.53, -0.37, -2.28], "optB88-vdW": [11.44, 0.41, -1.49, -3.4], "RPBE": [8.79, -2.23, -4.13, -6.04]}, "agreement": "The functionals agree on the sign at 300 °C, where they differ by up to 3.76 eV, or 200% of its mean size.", "by_other_methods": {"about": "Enthalpy at 298 K, partly from measurement. The gases and the solid's free atoms are in each method, in Gaussians, with rev-vdW-DF2's vibrations. The atoms condense by their elements' measured enthalpies of sublimation (CRC Handbook, 2000), and a compound forms from its elements in rev-vdW-DF2. It has no spin–orbit coupling, whose lowering of a heavy atom would put deposition further downhill. No rate or simulation uses it. Against the tabulated enthalpies of 12 reductions of gaseous halides and oxides by H₂, the mean absolute error was 0.46 eV (20% of the mean size) in ωB97M-V, 0.55 (23%) in ωB97M(2) and 0.35 (15%) in CCSD(T). So ωB97M-V missed our pass mark (0.5 eV and 15%). On the 26 reactions by which the slabs' methods were checked, the mean absolute error was 0.72 eV (21% of the mean size) in ωB97M-V, 0.85 (25%) in ωB97M(2) and 0.32 (9.4%) in CCSD(T). On the 3 that burn ligands, the mean absolute error was 1.68 eV (2.7% of the mean size) in ωB97M-V, 1.68 (2.7%) in ωB97M(2) and 0.32 (2.1%) in CCSD(T) (on the 1 that gave a value). No scored case had Rh or Ir. The double hybrid ωB97M(2) can break down on Ni and Co complexes: it gives 4.0 eV for Ni(CO)4 → Ni + 4 CO, over twice CCSD(T)'s 1.9. No scored case had Co.", "enthalpy_at_25_°C_eV": {"ωB97M-V": 9.07, "ωB97M(2)": 9.25}}}, "doses": [{"dose": "Ni(iPr-dad)2", "sum": "Ni(iPr-dad)2(g) + Si* → NiSi(s) + iPr-dad(g) + CH3CHCH2(g) + CH2CCH2(g) + 2 HCN(g) + 2 H2(g)", "steps": [{"step": "Ni(iPr-dad)2(g) → Ni(iPr-dad)2*", "rev-vdW-DF2": [-2.17, 0.0, 3.6, 3.6, 3.6], "r²SCAN+rVV10": [-2.9, 0.0, 3.6, 3.6, 3.6], "optB88-vdW": [-2.31, 0.0, 3.6, 3.6, 3.6], "RPBE": [0.31, 0.31, -6.8, -6.2, -5.7]}, {"step": "Ni(iPr-dad)2* → Ni(CH3CH(CH2)NCHCHNCH(CH3)CH3)(iPr-dad)* + H*", "rev-vdW-DF2": [-0.94, 0.95, 3.3, 4.9, 6.1], "r²SCAN+rVV10": [-0.75, 1.05, 2.3, 4.1, 5.4], "optB88-vdW": [-0.8, 1.01, 2.7, 4.4, 5.7], "RPBE": [-0.04, 0.89, 4.0, 5.5, 6.6], "bonds_at_the_saddle": "C–H 1.73 Å", "log10_prefactor": 13.3}, {"step": "Ni(CH3CH(CH2)NCHCHNCH(CH3)CH3)(iPr-dad)* → Ni(iPr-dad)* + CH3CH(CH2)NCHCHNCH(CH3)CH3*", "rev-vdW-DF2": [-0.7, 0.34, 10.0, 10.7, 11.2], "r²SCAN+rVV10": [-0.8, 0.44, 9.0, 9.8, 10.4], "optB88-vdW": [-0.5, 0.32, 10.3, 10.9, 11.4], "RPBE": [-0.93, 0.1, 12.6, 12.8, 13.0], "bonds_at_the_saddle": "Ni–N 3.01 Å", "log10_prefactor": 13.7}, {"step": "Ni(iPr-dad)* → Ni* + iPr-dad*", "rev-vdW-DF2": [0.12, 0.51, 7.6, 8.6, 9.3], "r²SCAN+rVV10": [0.15, 0.66, 6.0, 7.3, 8.2], "optB88-vdW": [0.07, 0.36, 9.1, 9.8, 10.3], "RPBE": [0.19, 0.19, 10.8, 11.2, 11.5], "bonds_at_the_saddle": "Ni–C 2.92 Å", "log10_prefactor": 13.0}, {"step": "CH3CH(CH2)NCHCHNCH(CH3)CH3* → CH3CH(CH3)NCHCHNC(CH2)CH3* + H*", "rev-vdW-DF2": [-0.37, 0.68, 6.7, 7.7, 8.4], "r²SCAN+rVV10": [-0.46, 0.56, 7.9, 8.7, 9.3], "optB88-vdW": [-0.23, 0.88, 4.6, 6.0, 6.9], "RPBE": [0.0, 1.08, 2.4, 4.1, 5.4], "bonds_at_the_saddle": "C–H 1.59 Å", "log10_prefactor": 13.7}, {"step": "iPr-dad* → iPr-dad(g)", "rev-vdW-DF2": [2.68, 2.68, -7.9, -3.1, 0.3], "r²SCAN+rVV10": [3.12, 3.12, -12.6, -7.0, -3.0], "optB88-vdW": [2.63, 2.63, -7.4, -2.7, 0.6], "RPBE": [0.35, 0.35, 13.0, 13.1, 13.1], "log10_prefactor": 20.4}, {"step": "CH3CH(CH3)NCHCHNC(CH2)CH3* → CH3CH(CH3)NCHCNC(CH2)CH3* + H*", "rev-vdW-DF2": [0.28, 0.87, 6.7, 8.1, 9.1], "r²SCAN+rVV10": [0.37, 0.99, 5.3, 7.0, 8.2], "optB88-vdW": [0.2, 0.81, 7.2, 8.6, 9.5], "RPBE": [-0.32, 0.27, 13.0, 13.1, 13.1], "bonds_at_the_saddle": "C–H 1.50 Å", "log10_prefactor": 15.7}, {"step": "CH3CH(CH3)NCHCNC(CH2)CH3* → CH3CH(CH2)NCHCNC(CH2)CH3* + H*", "rev-vdW-DF2": [0.44, 0.84, 4.1, 5.4, 6.4], "r²SCAN+rVV10": [0.38, 0.79, 4.7, 5.9, 6.7], "optB88-vdW": [0.63, 1.06, 1.7, 3.4, 4.7], "RPBE": [1.05, 1.42, -2.1, 0.3, 2.0], "bonds_at_the_saddle": "C–H 1.64 Å", "log10_prefactor": 12.8}, {"step": "CH3CH(CH2)NCHCNC(CH2)CH3* → CH3C(CH2)NCCHN* + CH3CHCH2*", "rev-vdW-DF2": [-0.38, 1.19, 2.1, 4.3, 5.8], "r²SCAN+rVV10": [-0.41, 1.2, 2.1, 4.2, 5.8], "optB88-vdW": [-0.46, 1.1, 3.1, 5.1, 6.5], "RPBE": [-0.77, 1.05, 3.6, 5.5, 6.9], "bonds_at_the_saddle": "N–C 2.20 Å", "log10_prefactor": 14.8}, {"step": "CH3C(CH2)NCCHN* → CH2C(CH2)NCCHN* + H*", "rev-vdW-DF2": [0.24, 0.72, 6.0, 7.2, 8.0], "r²SCAN+rVV10": [0.22, 0.69, 6.4, 7.5, 8.2], "optB88-vdW": [0.3, 0.81, 5.1, 6.4, 7.3], "RPBE": [0.36, 0.86, 4.6, 6.0, 6.9], "bonds_at_the_saddle": "C–H 1.61 Å", "log10_prefactor": 13.5}, {"step": "CH2C(CH2)NCCHN* → CH2C(CH2)NC* + HCN*", "rev-vdW-DF2": [0.23, 1.15, 2.3, 4.4, 5.8], "r²SCAN+rVV10": [0.15, 1.18, 2.0, 4.1, 5.6], "optB88-vdW": [0.29, 1.23, 1.5, 3.7, 5.3], "RPBE": [0.19, 1.16, 2.2, 4.3, 5.8], "bonds_at_the_saddle": "C–C 1.93 Å", "log10_prefactor": 14.5}, {"step": "CH2C(CH2)NC* → CH2CCH2* + CN*", "rev-vdW-DF2": [0.07, 1.39, -0.2, 2.3, 4.0], "r²SCAN+rVV10": [-0.02, 1.46, -1.0, 1.6, 3.5], "optB88-vdW": [0.11, 1.32, 0.5, 2.9, 4.5], "RPBE": [0.05, 1.3, 0.7, 3.1, 4.7], "bonds_at_the_saddle": "N–C 2.20 Å", "log10_prefactor": 14.5}, {"step": "CH3CHCH2* → CH3CHCH2(g)", "rev-vdW-DF2": [1.38, 1.38, 3.0, 5.4, 7.0], "r²SCAN+rVV10": [1.55, 1.55, 1.2, 3.9, 5.8], "optB88-vdW": [1.37, 1.37, 3.1, 5.5, 7.1], "RPBE": [0.62, 0.62, 11.1, 12.1, 12.7], "log10_prefactor": 17.5}, {"step": "CH2CCH2* → CH2CCH2(g)", "rev-vdW-DF2": [1.75, 1.75, -0.7, 2.4, 4.6], "r²SCAN+rVV10": [1.97, 1.97, -3.0, 0.5, 2.9], "optB88-vdW": [1.63, 1.63, 0.6, 3.5, 5.5], "RPBE": [0.88, 0.88, 8.6, 10.1, 11.1], "log10_prefactor": 17.8}, {"step": "CN* + H* → HCN*", "rev-vdW-DF2": [0.21, 0.71, 5.7, 7.1, 8.0], "r²SCAN+rVV10": [0.29, 0.7, 5.9, 7.2, 8.1], "optB88-vdW": [0.2, 0.74, 5.4, 6.8, 7.8], "RPBE": [0.25, 0.76, 5.3, 6.7, 7.7], "bonds_at_the_saddle": "C–H 1.58 Å", "log10_prefactor": 13.3}, {"step": "HCN* → HCN(g)", "times": "2", "rev-vdW-DF2": [1.32, 1.32, 2.8, 5.1, 6.8], "r²SCAN+rVV10": [1.52, 1.52, 0.7, 3.4, 5.3], "optB88-vdW": [1.23, 1.23, 3.7, 5.9, 7.4], "RPBE": [0.69, 0.69, 9.5, 10.6, 11.5], "log10_prefactor": 16.7}, {"step": "2 H* → H2*", "times": "2", "rev-vdW-DF2": [-0.04, 0.4, 9.3, 10.1, 10.7], "r²SCAN+rVV10": [-0.05, 0.37, 9.7, 10.4, 10.9], "optB88-vdW": [-0.09, 0.4, 9.4, 10.2, 10.7], "RPBE": [-0.01, 0.47, 8.7, 9.6, 10.2], "bonds_at_the_saddle": "H–H 1.59 Å", "log10_prefactor": 13.7}, {"step": "H2* → H2(g)", "times": "2", "rev-vdW-DF2": [0.58, 0.58, 9.0, 9.9, 10.6], "r²SCAN+rVV10": [0.73, 0.73, 7.4, 8.6, 9.5], "optB88-vdW": [0.52, 0.52, 9.7, 10.5, 11.1], "RPBE": [0.37, 0.37, 11.2, 11.7, 12.1], "log10_prefactor": 15.0}, {"step": "Ni* → Ni(s)", "reaction_energy_eV": {"rev-vdW-DF2": -0.06, "r²SCAN+rVV10": -0.2, "optB88-vdW": -0.02, "RPBE": 0.08}}, {"step": "1/2 Ni(s) + Si* → 1/2 NiSi2(s)", "times": "2", "reaction_energy_eV": {"rev-vdW-DF2": -0.05, "r²SCAN+rVV10": -0.16, "optB88-vdW": -0.03, "RPBE": 0.04}}, {"step": "NiSi2(s) → NiSi(s) + Si*", "reaction_energy_eV": {"rev-vdW-DF2": -0.44, "r²SCAN+rVV10": -0.28, "optB88-vdW": -0.45, "RPBE": -0.49}}]}, {"dose": "SiH3N(CH3)2", "sum": "NiSi(s) + 2 SiH3N(CH3)2(g) → NiSi2(s) + 2/3 CH2CCH2(g) + 2 HCN(g) + 20/3 H2(g) + Si*", "steps": [{"step": "SiH3N(CH3)2(g) → SiH3N(CH3)2*", "times": "2", "rev-vdW-DF2": [-2.26, 0.0, 5.0, 4.9, 4.9], "r²SCAN+rVV10": [-2.56, 0.0, 5.0, 4.9, 4.9], "optB88-vdW": [-2.16, 0.0, 5.0, 4.9, 4.9], "RPBE": [-1.14, 0.0, 5.0, 4.9, 4.9]}, {"step": "SiH3N(CH3)2* → SiH2N(CH3)2* + H*", "times": "2", "rev-vdW-DF2": [-0.45, 0.16, 12.8, 13.0, 13.1], "r²SCAN+rVV10": [-0.59, 0.13, 13.0, 13.1, 13.1], "optB88-vdW": [-0.29, 0.18, 12.6, 12.8, 13.0], "RPBE": [-0.5, 0.07, 13.0, 13.1, 13.1], "bonds_at_the_saddle": "Si–H 2.03 Å", "log10_prefactor": 14.4}, {"step": "SiH2N(CH3)2* → SiHN(CH3)2* + H*", "times": "2", "rev-vdW-DF2": [0.24, 0.25, 11.1, 11.5, 11.8], "r²SCAN+rVV10": [0.31, 0.31, 10.3, 11.0, 11.4], "optB88-vdW": [0.25, 0.27, 10.9, 11.4, 11.7], "RPBE": [0.19, 0.21, 11.6, 11.9, 12.2], "bonds_at_the_saddle": "Si–H 2.30 Å", "log10_prefactor": 13.8}, {"step": "SiHN(CH3)2* → SiN(CH3)2* + H*", "times": "2", "rev-vdW-DF2": [0.23, 0.27, 10.9, 11.4, 11.7], "r²SCAN+rVV10": [0.28, 0.32, 10.4, 11.0, 11.4], "optB88-vdW": [0.25, 0.3, 10.6, 11.1, 11.5], "RPBE": [0.18, 0.22, 11.4, 11.8, 12.1], "bonds_at_the_saddle": "Si–H 2.37 Å", "log10_prefactor": 13.8}, {"step": "SiN(CH3)2* → N(CH3)2* + Si*", "times": "2", "rev-vdW-DF2": [0.08, 0.84, 3.6, 5.1, 6.2], "r²SCAN+rVV10": [0.2, 0.92, 2.7, 4.3, 5.5], "optB88-vdW": [0.08, 0.84, 3.6, 5.1, 6.1], "RPBE": [0.29, 1.18, -0.1, 2.0, 3.6], "bonds_at_the_saddle": "N–Si 2.71 Å", "log10_prefactor": 12.5}, {"step": "N(CH3)2* → CH3NCH2* + H*", "times": "2", "rev-vdW-DF2": [0.38, 0.81, 6.6, 7.8, 8.7], "r²SCAN+rVV10": [0.4, 0.86, 6.0, 7.4, 8.3], "optB88-vdW": [0.43, 0.85, 6.1, 7.5, 8.4], "RPBE": [0.11, 0.67, 8.0, 9.0, 9.7], "bonds_at_the_saddle": "C–H 1.65 Å", "log10_prefactor": 14.9}, {"step": "CH3NCH2* → CH3NCH* + H*", "times": "2", "rev-vdW-DF2": [-0.01, 0.39, 9.4, 9.8, 10.2], "r²SCAN+rVV10": [-0.08, 0.33, 10.0, 10.4, 10.6], "optB88-vdW": [0.08, 0.52, 8.0, 8.7, 9.3], "RPBE": [0.12, 0.55, 7.8, 8.5, 9.1], "bonds_at_the_saddle": "C–H 1.54 Å", "log10_prefactor": 13.3}, {"step": "CH3NCH* → CH3NC* + H*", "times": "2", "rev-vdW-DF2": [0.29, 1.0, 4.3, 6.0, 7.1], "r²SCAN+rVV10": [0.24, 0.94, 4.8, 6.4, 7.5], "optB88-vdW": [0.36, 1.13, 2.8, 4.7, 6.1], "RPBE": [0.28, 1.12, 2.9, 4.8, 6.2], "bonds_at_the_saddle": "C–H 1.58 Å", "log10_prefactor": 14.7}, {"step": "CH3NC* → CH2NC* + H*", "times": "2", "rev-vdW-DF2": [0.57, 0.99, 3.4, 5.0, 6.1], "r²SCAN+rVV10": [0.59, 1.02, 3.1, 4.7, 5.9], "optB88-vdW": [0.58, 1.05, 2.7, 4.4, 5.6], "RPBE": [0.66, 1.1, 2.2, 4.0, 5.3], "bonds_at_the_saddle": "C–H 1.61 Å", "log10_prefactor": 13.7}, {"step": "CH2NC* → CN* + CH2*", "times": "4/3", "rev-vdW-DF2": [-0.3, 0.73, 5.4, 6.7, 7.6], "r²SCAN+rVV10": [-0.47, 0.68, 6.0, 7.2, 8.0], "optB88-vdW": [-0.3, 0.79, 4.8, 6.2, 7.1], "RPBE": [-0.28, 0.82, 4.5, 6.0, 7.0], "bonds_at_the_saddle": "N–C 1.92 Å", "log10_prefactor": 13.1}, {"step": "CH2NC* → CHNC* + H*", "times": "2/3", "rev-vdW-DF2": [0.46, 0.74, 6.0, 7.2, 8.0], "r²SCAN+rVV10": [0.54, 0.83, 5.1, 6.4, 7.3], "optB88-vdW": [0.6, 0.87, 4.7, 6.0, 7.0], "RPBE": [0.56, 0.9, 4.3, 5.8, 6.8], "bonds_at_the_saddle": "C–H 1.78 Å", "log10_prefactor": 13.7}, {"step": "CHNC* → CN* + CH*", "times": "2/3", "rev-vdW-DF2": [-0.5, 0.73, 5.5, 6.9, 7.8], "r²SCAN+rVV10": [-0.76, 0.5, 8.0, 8.9, 9.6], "optB88-vdW": [-0.57, 0.71, 5.8, 7.1, 8.0], "RPBE": [-0.42, 0.85, 4.3, 5.8, 6.9], "bonds_at_the_saddle": "N–C 1.90 Å", "log10_prefactor": 13.3}, {"step": "NiSi(s) + Si* → NiSi2(s)", "reaction_energy_eV": {"rev-vdW-DF2": 0.44, "r²SCAN+rVV10": 0.28, "optB88-vdW": 0.45, "RPBE": 0.49}}, {"step": "CH* → C* + H*", "times": "2/3", "rev-vdW-DF2": [0.66, 1.14, 2.7, 4.7, 6.0], "r²SCAN+rVV10": [0.6, 1.11, 3.1, 5.0, 6.3], "optB88-vdW": [0.8, 1.27, 1.4, 3.6, 5.1], "RPBE": [0.64, 1.18, 2.4, 4.4, 5.8], "bonds_at_the_saddle": "C–H 1.90 Å", "log10_prefactor": 14.7}, {"step": "CN* + H* → HCN*", "times": "2", "values": "as above"}, {"step": "HCN* → HCN(g)", "times": "2", "values": "as above"}, {"step": "CH2* + C* → CH2C*", "times": "2/3", "rev-vdW-DF2": [-1.15, 0.48, 7.7, 8.6, 9.2], "r²SCAN+rVV10": [-1.08, 0.54, 7.1, 8.1, 8.8], "optB88-vdW": [-1.16, 0.51, 7.4, 8.3, 9.0], "RPBE": [-1.15, 0.53, 7.1, 8.1, 8.8], "bonds_at_the_saddle": "C–C 2.05 Å", "log10_prefactor": 12.8}, {"step": "CH2C* + CH2* → CH2CCH2*", "times": "2/3", "rev-vdW-DF2": [-0.41, 0.58, 6.0, 7.1, 7.9], "r²SCAN+rVV10": [-0.27, 0.7, 4.7, 6.0, 7.0], "optB88-vdW": [-0.42, 0.53, 6.5, 7.5, 8.2], "RPBE": [-0.47, 0.6, 5.8, 7.0, 7.8], "bonds_at_the_saddle": "C–C 2.05 Å", "log10_prefactor": 12.2}, {"step": "CH2CCH2* → CH2CCH2(g)", "times": "2/3", "values": "as above"}, {"step": "2 H* → H2*", "times": "20/3", "values": "as above"}, {"step": "H2* → H2(g)", "times": "20/3", "values": "as above"}]}]}, "competing_reactions": {"fastest_steps_of_each_reactant_and_ligand": {"Ni(iPr-dad)2*": [{"step": "Ni(iPr-dad)2* → Ni(CH3CH(CH2)NCHCHNCH(CH3)CH3)(iPr-dad)* + H*", "values": "as above"}, {"step": "Ni(iPr-dad)2* → Ni(iPr-dad)* + iPr-dad*", "rev-vdW-DF2": [-2.4, 1.0, 1.7, 3.7, 5.0], "r²SCAN+rVV10": [-2.36, 1.15, 0.1, 2.4, 3.9], "optB88-vdW": [-2.04, 0.97, 2.0, 3.9, 5.2], "RPBE": [-1.59, 1.26, -1.1, 1.3, 3.0], "bonds_at_the_saddle": "Ni–N 2.58 Å", "log10_prefactor": 12.4}, {"step": "Ni(iPr-dad)2* → Ni(iPr-dad)2(g)", "rev-vdW-DF2": [2.17, 2.17, -3.0, 1.0, 3.8], "r²SCAN+rVV10": [2.9, 2.9, -10.8, -5.4, -1.7], "optB88-vdW": [2.31, 2.31, -4.5, -0.2, 2.7], "RPBE": [-0.31, 0.0, 13.0, 13.1, 13.1], "log10_prefactor": 20.1}], "SiH3N(CH3)2*": [{"step": "SiH3N(CH3)2* → SiH2N(CH3)2* + H*", "values": "as above"}, {"step": "SiH3N(CH3)2* → N(CH3)2* + SiH3*", "rev-vdW-DF2": [-0.28, 0.89, 3.4, 5.1, 6.3], "r²SCAN+rVV10": [-0.41, 0.93, 3.0, 4.7, 6.0], "optB88-vdW": [-0.17, 0.89, 3.4, 5.1, 6.3], "RPBE": [-0.08, 1.05, 1.7, 3.7, 5.1], "bonds_at_the_saddle": "N–Si 2.17 Å", "log10_prefactor": 13.0}, {"step": "SiH3N(CH3)2* → SiH3N(CH3)2(g)", "rev-vdW-DF2": [2.26, 2.26, -4.7, -0.6, 2.3], "r²SCAN+rVV10": [2.56, 2.56, -7.9, -3.2, 0.0], "optB88-vdW": [2.16, 2.16, -3.6, 0.3, 3.0], "RPBE": [1.14, 1.14, 7.2, 9.2, 10.6], "log10_prefactor": 19.3}], "iPr-dad*": [{"step": "iPr-dad* → CH3CH(CH2)NCHCHNCH(CH3)CH3* + H*", "rev-vdW-DF2": [0.76, 1.18, 0.9, 2.9, 4.3], "r²SCAN+rVV10": [0.81, 1.36, -1.0, 1.3, 2.9], "optB88-vdW": [0.74, 1.15, 1.2, 3.1, 4.5], "RPBE": [0.62, 1.18, 0.9, 2.9, 4.3], "bonds_at_the_saddle": "C–H 1.66 Å", "log10_prefactor": 13.2}, {"step": "iPr-dad* → iPr-dad(g)", "values": "as above"}]}, "the_precursor_alone": {"about": "One dose and purge of the precursor on the clean face at 400 °C, in rev-vdW-DF2's simulation.", "gases_given_off_less_taken_up_per_nm2": {"H2(g)": 11, "HCN(g)": 5.1, "Ni(iPr-dad)2(g)": -1.7, "CH3CHCH2(g)": 1.4, "CH2CCH2(g)": 1.3, "iPr-dad(g)": 0.88, "C2H2(g)": 0.14}, "left_on_each_nm2": {"C2*": 3.5, "Ni*": 0.1}, "one_of_its_routes": "12/7 Ni2Si(s) + Ni(iPr-dad)2(g) → 1/7 Ni31Si12(s) + 2 iPr-dad(g)", "steps": [{"step": "Ni(iPr-dad)2(g) → Ni(iPr-dad)2*", "values": "as above"}, {"step": "Ni(iPr-dad)2* → Ni(iPr-dad)* + iPr-dad*", "values": "as above"}, {"step": "Ni(iPr-dad)* → Ni* + iPr-dad*", "values": "as above"}, {"step": "iPr-dad* → iPr-dad(g)", "times": "2", "values": "as above"}, {"step": "Ni* → Ni(s)", "values": "as above"}, {"step": "31/7 Ni2Si(s) → 2/7 Ni31Si12(s) + Si*", "times": "0.3871", "reaction_energy_eV": {"rev-vdW-DF2": 0.79, "r²SCAN+rVV10": 0.94, "optB88-vdW": 0.69, "RPBE": 0.68}}, {"step": "Ni(s) + Si* → NiSi(s)", "reaction_energy_eV": {"rev-vdW-DF2": -0.54, "r²SCAN+rVV10": -0.59, "optB88-vdW": -0.5, "RPBE": -0.42}}, {"step": "31/19 NiSi(s) → 1/19 Ni31Si12(s) + Si*", "times": "0.6129", "reaction_energy_eV": {"rev-vdW-DF2": 0.09, "r²SCAN+rVV10": 0.13, "optB88-vdW": 0.09, "RPBE": -0.04}}]}, "by_thermodynamics": {"about": "Each reactant's most favourable overall reaction by itself or with the film, whatever its rate, among the calculated solids and this network's gases, by rev-vdW-DF2's free energy at 300 °C.", "Ni(iPr-dad)2": {"reaction": "15 Ni2Si(s) + Ni(iPr-dad)2(g) → Ni31Si12(s) + Si3N4(s) + 8 C(s) + 8 CH4(g)", "electronic energy, and free energy at 200, 300 and 400 °C with each gas at 1 bar, in eV": {"rev-vdW-DF2": [-9.31, -14.12, -14.98, -15.81], "r²SCAN+rVV10": [-10.13, -14.93, -15.79, -16.63], "optB88-vdW": [-10.22, -15.02, -15.88, -16.72], "RPBE": [-8.78, -13.59, -14.44, -15.28]}, "agreement": "The functionals agree on the sign at 300 °C, where they differ by up to 1.44 eV, or 9% of its mean size."}, "SiH3N(CH3)2": {"reaction": "SiH3N(CH3)2(g) → 1/4 Si3N4(s) + 1/4 SiC(s) + H2(g) + 7/4 CH4(g)", "electronic energy, and free energy at 200, 300 and 400 °C with each gas at 1 bar, in eV": {"rev-vdW-DF2": [-2.97, -3.84, -4.0, -4.16], "r²SCAN+rVV10": [-3.24, -4.11, -4.27, -4.43], "optB88-vdW": [-3.0, -3.87, -4.04, -4.19], "RPBE": [-2.63, -3.5, -3.66, -3.82]}, "agreement": "The functionals agree on the sign at 300 °C, where they differ by up to 0.61 eV, or 15% of its mean size."}}, "decomposition_in_the_gas": {"method": "Single points in Gaussian bases in our DFT code, on PBE0-D3(BJ) structures, for the single steps that a search with the learned potential OrbMol-v2 found likeliest. Saddles have transition-state theory's rates, and bonds that break without one a ceiling, from rejoining at every collision. The rates are for 10 Pa of the vapour in 100 Pa of N2, and are forward ones alone, so less is lost where the products rejoin. Surfaces, chains and routes of several steps aren't counted, and can be far faster. Against 5 measured rates of silanes' and aluminium alkyls' eliminations at high pressure, the rates were off by a mean factor of 18.1 in ωB97M-V, 19.8 in PBE0-D3(BJ) and 86.0 in r²SCAN-D4. As free-energy barriers, in ωB97M-V, 8 differences between them of over 0.2 eV (0.68 on average) were 29% off, and 100% had the right sign. So ωB97M-V missed our pass mark (tenfold, with differences under 50% off and 85% right in sign). No transition metal's rate was checked, nor the slowing at low pressure. These rates aren't in the simulation.", "Ni(iPr-dad)2": {"fastest_at_400_°C": "Ni(iPr-dad)2 → Ni(iPr-dad) + iPr-dad", "doubts": ["Some of these results are doubtful; see the notes after them."], "log10 of a ceiling on the calculated channels' forward rate per second at 200, 300 and 400 °C": {"ωB97M-V": [-4.8, -0.2, 3.0], "PBE0-D3(BJ)": [-4.6, -0.4, 2.6], "r²SCAN-D4": [-3.1, 0.8, 3.5], "ωB97M(2)": [-3.0, 1.3, 4.3]}, "notes_on_the_results": {"doubts": ["The fastest channel, Ni(iPr-dad)2 → Ni(iPr-dad) + iPr-dad, needs a change of spin, so its real rate may be lower by many powers of ten."]}}, "SiH3N(CH3)2": {"fastest_at_400_°C": "SiH3N(CH3)2 → SiHN(CH3)2 + H2", "log10 of the calculated channels' forward rate per second at 200, 300 and 400 °C": {"ωB97M-V": [-14.8, -9.8, -6.3], "PBE0-D3(BJ)": [-13.4, -8.7, -5.3], "r²SCAN-D4": [-12.9, -8.3, -4.9], "ωB97M(2)": [-15.8, -10.6, -7.0], "CCSD(T)": [-15.0, -10.0, -6.5]}}}}, "simulated_growth": {"about": "Simulated every 25 °C. Growth is the metal's atoms a nm² in the last cycle, and counts from 0.15. It's unlimited, as in chemical vapour deposition, if it's over 30 or if a dose of the precursor by itself still deposits over a quarter as much after 200 to 1,900 s of it, on the shared steps, which lack any traps or routes that this cycle's add. That deposit may then still be changing, by tenfold or more. What one reactant deposits otherwise is named at about that share, and etching is a net loss of the metal. Such rates assume an endless supply of gas. Self-limited growth needn't be saturated, since the cycle may clear the residues that stop a reactant by itself. A window is where growth is self-limited, the metal's share of the deposit is within 9 at.% of the film's, the precursor doesn't go on depositing with its residues, and no foreign solid is named. One is named only if it's favoured at the end of every dose (in unlimited growth, of the precursor's), among the elements and the incomplete set of compounds, nearly all binary, that were calculated. The face also has to hold over one atom a nm² of each of its foreign elements, even if only in whole ligands, so a solid may be favoured within a window too. Of several, the one that gains most for each of its atoms is named, though another may be more stable. Where the cycles swing, and no solid passes that test in all of them, one that passes it in over half of them is named. Wherever growth passed those tests as self-limited, up to five cycles were also run with the precursor's dose 100 times as long, and likewise with that of any co-reactant with Al or Zn. The precursor's part of a deposit is its metal, and that co-reactant's is all the rest. Unless that part was then under 4.5 atoms a nm², or under 7.5 times the usual growth, whole runs followed with the dose 10 and 100 times as long, and one that swings gives its mean. A rise from one length to the next is steep if each usual dose's length adds over 0.15 atoms a nm², and over a quarter of the usual growth. Growth doesn't count as self-limited where that part passes 45 atoms a nm² (80 for the precursor on a metal, with a co-reactant of Si or B, or with one of Al or Zn where the precursor alone deposits under 0.15) with or after a steep rise, even if it then levels off. Where the hundredfold dose gave under 45, but over 13.5 and over 22.5 times the usual growth, a dose 1,000 times as long was run too, which counts only if its own rise is steep. All those runs start from the clean face, which a longer dose can poison sooner, so a rise can be missed. The amounts are given up to 400 °C, and not for the further runs. All four functionals put every checked deposition from a halide, a carbonyl or RuO4 too far uphill, by about half of its enthalpy's mean size, so a lack of growth, or etching, may be false even where they agree.", "doubt": "Any metal from the precursor by itself grows at this compound face's rates, though it would soon cover the face, so such growth may be false. At 250 to 275 °C in optB88-vdW the deposit rises in step with the precursor's dose, though the precursor alone deposits almost nothing. That run has only the shared steps, and may crowd the precursor's own O, N or Si differently, so either result may be false. The precursor's carbon has no sink in the model's main runs, so any that stays shuts the face, and limits the growth by assumption. A lack of deposition by the precursor alone, or a window's upper end, is therefore no sign that it's stable. In the other limit, if its carbon can also become graphite with no barrier, which may be too easy, the precursor alone first goes on depositing at 225 °C in rev-vdW-DF2. Only bare C atoms and chains become graphite, so any other fragments can jam the face, and delay that by over 100 K. Growth counts as self-limited at 325 to 650 °C in r²SCAN+rVV10, though it's unlimited at a lower temperature. Only thresholds tell the two apart, so it may still rise in step with the dose. At 225 to 275 °C in optB88-vdW the cycles don't settle, but swing, and their mean is given. Such swings need the model's uniform layer, and may not be real. Near or below the simulated amounts of Si*, DFT's layers rebuild the face or react, so their saturation is unsure, and a real face may go on reacting.", "rev-vdW-DF2": {"outcomes": {"50 to 200 °C": "no growth of Ni2Si, with solid C favoured", "225 to 250 °C": "self-limited growth, off the film's composition, with solid C favoured; the precursor by itself deposits more if its residues can form Ni3C (which is unstable to its elements at 300 °C, and so stands for an impure film)", "275 to 300 °C": "self-limited growth, off the film's composition, with solid C favoured", "325 to 650 °C": "no growth of Ni2Si, with solid C favoured"}, "°C": [100, 150, 200, 250, 300, 350, 400], "Ni in a cycle": [0, 0, 0.13, 1.0, 2.1, 0, 0], "Si in a cycle": [0, 0, 0.26, 2.0, 4.2, 0, 0], "Ni from the precursor alone, with no sink for its carbon": [0, 0.0087, 0.014, 0.0081, 0, 0, 0], "the same if its residues can form solids": [0, 0.0087, 0.015, 0.81, 0, 0, 0], "Ni from the precursor alone, if its residues can form solids, and its carbon graphite, with no barrier": [0, 0.0087, 0.014, 1.5, 6.4, 20, 46], "atoms a nm² in a cycle with longer doses of Ni(iPr-dad)2": {"225 °C": {"times as long": [1, 10, 100], "Ni": [0.57, 0.89, 4.6], "Si": [1.1, 1.8, 9.1]}, "250 °C": {"times as long": [1, 10, 100], "Ni": [1.0, 2.8, 19], "Si": [2.0, 5.6, 38]}, "275 °C": {"times as long": [1, 10, 100], "Ni": [1.7, 12, 30], "Si": [3.4, 23, 61]}}, "still_changing_in_the_last_cycle": "175 and 475 °C", "earlier_cycles_that_did_grow_where_the_last_doesn't,_if_ten_or_more": {"325 °C": 22}, "C left in broken ligands by its first dose": [6.0, 10, 10, 5.5, 4.2, 8.7, 7.0], "at_200_°C_where_the_cycles_give_no_growth": {"left_on_each_nm2": {"Si*": 15, "CH2CN*": 1.4, "CH2C(CH2)NC*": 1.4, "C2*": 0.63}, "most_limiting_step": "HCN* → HCN(g), in the dose and purge of SiH3N(CH3)2. Its barrier on the bare face is 1.32 eV. Made ten times faster both ways, it raises the growth a few cycles later from 0.13 to 0.21, the most of 32 tried that pile up no residue. Over the last 20 of 200 more cycles the mean growth is 0.21 with that haste, and 0.13 without."}}, "r²SCAN+rVV10": {"outcomes": {"50 to 225 °C": "no growth of Ni2Si, with solid C favoured", "250 to 275 °C": "unlimited growth, off the film's composition, with solid C favoured", "300 °C": "unlimited growth, off the film's composition, with solid C favoured; the precursor by itself deposits more if its residues can form Ni3C (which is unstable to its elements at 300 °C, and so stands for an impure film)", "325 to 625 °C": "self-limited growth, off the film's composition, with solid C favoured", "650 °C": "self-limited growth, off the film's composition, with solid C favoured; the precursor by itself deposits more if its residues can form Ni3C (which is unstable to its elements at 300 °C, and so stands for an impure film)"}, "°C": [100, 150, 200, 250, 300, 350, 400], "Ni in a cycle": [0, 0, 0, 0.45, 2.8, 4.8, 1.8], "Si in a cycle": [0, 0, 0.0078, 0.9, 5.6, 9.7, 3.7], "Ni from the precursor alone, with no sink for its carbon": [0, 0, 0, 0.13, 2.1, 0, 0], "the same if its residues can form solids": [0, 0, 0, 0.13, 2.6, 0, 0], "Ni from the precursor alone, if its residues can form solids, and its carbon graphite, with no barrier": [0, 0, 0, 0.16, 3.5, 20, 230], "C left in broken ligands by its first dose": [5.9, 11, 13, 12, 7.6, 11, 15], "at_225_°C_where_the_cycles_give_no_growth": {"left_on_each_nm2": {"Si*": 15, "CH2C(CH2)NC*": 2.5, "CH2CN*": 0.93, "C2*": 0.21}, "most_limiting_step": "HCN* → HCN(g), in the dose and purge of SiH3N(CH3)2. Its barrier on the bare face is 1.52 eV. Made ten times faster both ways, it raises the growth a few cycles later from 0.039 to 0.094, the most of 34 tried that pile up no residue. Over the last 20 of 200 more cycles the mean growth is 0.059 with that haste, and 0.039 without."}}, "optB88-vdW": {"outcomes": {"50 to 225 °C": "no growth of Ni2Si, with solid C favoured", "250 °C": "growth, off the film's composition, with solid C favoured; the deposit rises steeply with a longer dose of Ni(iPr-dad)2, to several layers", "275 °C": "growth, off the film's composition, with solid C favoured; a dose converts or removes nearly all of the main solid within reach, so the amounts may depend on that assumed depth; the deposit rises steeply with a longer dose of Ni(iPr-dad)2, to several layers", "300 °C": "unlimited growth, off the film's composition, with solid C favoured; a dose converts or removes nearly all of the main solid within reach, so the amounts may depend on that assumed depth", "325 to 400 °C": "unlimited growth, off the film's composition, with solid C favoured", "425 to 525 °C": "unlimited growth, off the film's composition, with solid C favoured; the precursor by itself deposits more if its residues can form Ni3C (which is unstable to its elements at 300 °C, and so stands for an impure film)", "550 °C": "unlimited growth, off the film's composition, with solid C favoured", "575 °C": "unlimited growth, off the film's composition, with solid C favoured; a dose converts or removes nearly all of the main solid within reach, so the amounts may depend on that assumed depth", "600 °C": "unlimited growth, off the film's composition, with solid C favoured; a dose converts or removes nearly all of the main solid within reach, so the amounts may depend on that assumed depth; the precursor by itself deposits more if its residues can form Ni3C (which is unstable to its elements at 300 °C, and so stands for an impure film)", "625 to 650 °C": "unlimited growth, off the film's composition, with solid C favoured; the precursor by itself deposits more if its residues can form Ni3C (which is unstable to its elements at 300 °C, and so stands for an impure film)"}, "°C": [100, 150, 200, 250, 300, 350, 400], "Ni in a cycle": [0, 0, 0.036, 0.56, 40, 160, 250], "Si in a cycle": [0, 0, 0.072, 1.1, 80, 320, 490], "Ni from the precursor alone, with no sink for its carbon": [0.0063, 0, 0.29, 0, 0, 160, 250], "Ni from the precursor alone, if its residues can form solids, and its carbon graphite, with no barrier": [0.0063, 0, 0.21, 0, 0, 180, 350], "atoms a nm² in a cycle with longer doses of Ni(iPr-dad)2": {"250 °C": {"times as long": [1, 10, 100], "Ni": [0.56, 8.0, 71], "Si": [1.1, 16, 140]}, "275 °C": {"times as long": [1, 10, 100], "Ni": [2.8, 58, 770], "Si": [5.6, 120, 1600]}}, "where_the_layer_swings_from_cycle_to_cycle_so_that_the_last_ones'_mean_is_given": "225 to 275 °C", "C left in broken ligands by its first dose": [5.6, 11, 11, 8.3, 3.6, 2.5, 2.7], "at_225_°C_where_the_cycles_give_no_growth": {"left_on_each_nm2": {"Si*": 15, "CH2CN*": 4.6, "C2*": 0.2, "CN*": 0.082}}}, "RPBE": {"outcomes": {"50 to 650 °C": "no growth of Ni2Si"}, "°C": [100, 150, 200, 250, 300, 350, 400], "Ni in a cycle": [0, 0, 0, 0, 0, 0, 0], "Si in a cycle": [0, 0, 0, 0, 0, 0, 0], "Ni from the precursor alone, with no sink for its carbon": [0, 0, 0, 0, 0, 0, 0], "Ni from the precursor alone, if its residues can form solids, and its carbon graphite, with no barrier": [0, 0, 0, 0, 0, 0, 0], "C left in broken ligands by its first dose": [0, 0, 0, 0, 0, 0, 0], "at_400_°C_where_the_cycles_give_no_growth": {"left_on_each_nm2": {"Si*": 15, "C2*": 0.051}}}, "rev-vdW-DF2, if every adsorbate crowds every other": {"50 to 150 °C": "no growth of Ni2Si", "175 to 200 °C": "no growth of Ni2Si, with solid Si3N4 favoured", "225 to 325 °C": "no growth of Ni2Si", "350 °C": "no growth of Ni2Si; the precursor by itself deposits more if its residues can form Ni3C (which is unstable to its elements at 300 °C, and so stands for an impure film)", "375 to 500 °C": "no growth of Ni2Si", "525 to 600 °C": "no growth of Ni2Si; the precursor by itself deposits more if its residues can form Ni3C (which is unstable to its elements at 300 °C, and so stands for an impure film)", "625 to 650 °C": "no growth of Ni2Si"}}, "one_simulated_cycle": {"about": "Cycle 12 of rev-vdW-DF2's simulation at 275 °C, on each nm². Only the largest amounts are given.", "doses": [{"dose": "Ni(iPr-dad)2", "gases_given_off_less_taken_up": {"H2(g)": 5.5, "HCN(g)": 4.6, "CH2CCH2(g)": 2.2, "CH3CHCH2(g)": 2.1, "Ni(iPr-dad)2(g)": -1.7, "iPr-dad(g)": 1.0, "C2H2(g)": 0.037}, "left_after_its_purge": {"Si*": 14, "C2*": 3.0, "CN*": 0.28, "CHC*": 0.089}, "change_in_solids": {"NiSi(s)": 1.8, "NiSi2(s)": -0.12}}, {"dose": "SiH3N(CH3)2", "gases_given_off_less_taken_up": {"H2(g)": 10, "SiH3N(CH3)2(g)": -3.4, "HCN(g)": 3.3, "CH2CCH2(g)": 0.78, "C2H4(g)": 0.65, "C2H2(g)": 0.21, "CH3NCH2(g)": 0.11}, "left_after_its_purge": {"Si*": 15, "C2*": 2.6, "CN*": 0.19}, "change_in_solids": {"NiSi2(s)": 1.8, "NiSi(s)": -1.8}}]}, "simulated_window_up_to_400_°C": {"rev-vdW-DF2": "none", "r²SCAN+rVV10": "none", "optB88-vdW": "none", "RPBE": "none", "agreement": "No functional has one.", "rev-vdW-DF2, if every adsorbate crowds every other": "none", "rev-vdW-DF2, if the steps whose tops weren't found have no barrier": "none", "self-limited growth, without the window's other conditions": {"rev-vdW-DF2": "225 to 300 °C", "r²SCAN+rVV10": "325 to 400 °C", "optB88-vdW": "none", "RPBE": "none"}}}